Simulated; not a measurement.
{"formula": "V3Si", "space_group": "Pm-3n", "property": "relaxed structure and ground state", "method": {"name": "vdW-DF3-opt2", "program": "VASP 6.6.1", "in_general": "The crystal is relaxed with density functional theory in VASP, a plane-wave PAW code, using vdW-DF3-opt2, a nonlocal van der Waals functional, with spin. DFT starts from a learned potential's guess (PET-MAD or PET-OMat) where that lies near the starting structure, and from the starting structure too where the guess goes far. A few collinear magnetic orders are tried wherever a moment survives, and the relaxation keeps the starting symmetry unless such an order lowers it. All this is at 0 K, for perfectly ordered crystals, without zero-point energy, spin–orbit coupling or a Hubbard U. VASP gives the energies, forces and stresses, and our own optimiser moves the atoms and the cell, with the stress corrected for the finite cutoff."}, "values": {"volume_Å3_per_atom": 12.74, "density_g_per_cm3": 5.9, "formation_energy_eV_per_atom": -0.461, "band_gap_eV": 0.0, "magnetic_order": "none"}, "structure": {"cell": {"a": 4.671}, "sites": [["V", "6c", 0.25, 0, 0.5], ["Si", "2a", 0, 0, 0]], "relaxed_in": "vdW-DF3-opt2", "starting_structure": "a measured one from the Crystallography Open Database", "before_relaxation": {"space_group": "Pm-3n", "cell": {"a": 4.732}, "sites": [["V", "6c", 0.25, 0, 0.5], ["Si", "2a", 0, 0, 0]]}}, "measured": ["Measured at an unlisted temperature: a = 4.732 Å (Kitchingman et al., Journal of Applied Crystallography 12, 473, 1979; COD 2300555). The relaxed volume is 3.8% smaller."], "notes_on_the_results": {"notes": ["Relaxed V₃Si: space group Pm-3n, 8 atoms in the primitive cell, 12.74 Å³ per atom, 5.90 g/cm³", "Neighbours: V has 10 V (2 at 2.34 and 8 at 2.86 Å) and 4 Si at 2.61 Å. Si has 12 V at 2.61 Å [icosahedron].", "Formation energy: −0.461 eV per atom, from bcc V (space group Im-3m) and Si (space group Fd-3m).", "Magnetism: no moments. No lower state came from starting with parallel or opposed spins.", "Band gap (vdW-DF3-opt2): none, so it is a metal. The density of states at the Fermi level, averaged over about 0.1 eV, is 1.93 per eV per atom."]}, "run_times": {"this_calculation": ["VASP, vdW-DF3-opt2 single point, 8 runs (8 atoms): from 36 s (500 k-points) to 1.8 min (256 k-points, spin-polarised, light settings) on 16 vCPUs, summing to 9.2 min.", "VASP, vdW-DF3-opt2 single point, 3 runs (16 atoms, 128 k-points, spin-polarised, light settings): 2.5 to 3.1 min each on 32 vCPUs, summing to 8.5 min.", "The learned potential PET-OMat, finite-difference Hessian to precondition DFT's relaxation (8 atoms): 14 s on 4 vCPUs (Intel Xeon).", "VASP, vdW-DF3-opt2 relaxation (8 atoms, 256 k-points, 2 steps): 78 s on 16 vCPUs (Intel Xeon).", "VASP, vdW-DF3-opt2 single point with band energies (8 atoms, 500 k-points, bands at 72 k-points): 81 s on 16 vCPUs (Intel Xeon).", "Together these used 7.7 vCPU-hours."]}}